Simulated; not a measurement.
{"formula": "Y3Sc3CuTe2", "space_group": "P-62m", "property": "orbital make-up of the electronic states", "method": {"name": "r²SCAN, with Löwdin's projections of the states", "program": "our DFT code", "known_error": "In our tests on 61 crystals, our DFT code and VASP agreed within 0.05 eV on a centre and 1 point on a share nine times in ten, but another choice of orbitals often changes a share by 10 to 60% of itself, and typically moves a centre by 0.1 eV, or by 0.3 for an early metal's d and 0.7 for a metal's p."}, "notes": ["Our DFT code projects the states on free atoms' orbitals, made orthogonal by Löwdin's method, and our own script averages over energy, so counts and shares are approximate.", "A shell's centre is the mean energy of the middle 80% of its filled states, over all its element's atoms, and its marks are the means around their 10% and 90% points. Its count includes its share of the bonds, so a formally empty shell has one too.", "Energies are from the Fermi level, and states are counted down to −12 eV, or −17 for Y 4d, Sc 3d, Te 5s and Te 5p. A shell may have gaps between its marks, so its centre is a mean and needn't be a level. Weight in a distant band can pull a mark far out, and the centre too.", "Densities of states are of both spins, and are converged to about 5%, except beside narrow peaks and in dips. Those at the Fermi level are averaged over about 0.1 eV, so beside a steep edge they take in its tail.", "The rest of the states lies in shells that aren't named, such as most elements' outer s, or in no orbital, as between the atoms. Most metals' empty p shells aren't projected on, so their neighbours' counts and shares take in part of that weight.", "The d shells of Y and Sc are wide enough to take in part of the neighbours' states, so their weight in the filled states and at the Fermi level can be too high.", "These states are calculated without spin–orbit coupling, which would split Te 5p."], "values": {"filled_shells": {"Y 4d": {"electrons_per_atom": 2.4, "centre_eV": -1.81, "lower_mark_eV": -6.2, "upper_mark_eV": -0.2}, "Sc 3d": {"electrons_per_atom": 1.8, "centre_eV": -1.11, "lower_mark_eV": -4.1, "upper_mark_eV": -0.1}, "Cu 3d": {"electrons_per_atom": 9.6, "centre_eV": -3.45, "lower_mark_eV": -3.6, "upper_mark_eV": -3.3}, "Te 5s": {"electrons_per_atom": 1.6, "centre_eV": -12.69, "lower_mark_eV": -13.0, "upper_mark_eV": -11.9}, "Te 5p": {"electrons_per_atom": 4.5, "centre_eV": -4.51, "lower_mark_eV": -5.5, "upper_mark_eV": -2.9}}, "states_at_the_fermi_level_per_eV_per_atom": 1.07, "mean_states_per_eV_per_atom_in_ranges_from_the_fermi_level": {"−1.5 to 0 eV": 0.8, "−0.3 to 0 eV": 1.19, "0 to 0.3 eV": 0.98, "0 to 1.5 eV": 0.87}, "shares_at_the_fermi_level_percent": {"Sc 3d": 56, "Y 4d": 29, "Cu 3d": 2, "Te 5p": 1, "the rest": 13}, "states_at_the_fermi_level_per_eV_per_atom_of_its_element": {"Y 4d": 0.92, "Sc 3d": 1.78, "Cu 3d": 0.17, "Te 5s": 0.005, "Te 5p": 0.057}}, "structure": {"cell": {"a": 7.981, "c": 4.008}, "sites": [["Y", "3f", 0.3927, 0, 0], ["Sc", "3g", 0.7669, 0, 0.5], ["Cu", "1a", 0, 0, 0], ["Te", "2d", "1/3", "2/3", 0.5]], "relaxed_in": "r²SCAN", "starting_structure": "a calculated one from the Open Quantum Materials Database"}, "ground_state": {"method": "r²SCAN", "program": "our DFT code", "energy_above_hull_meV_per_atom": 12, "magnetic_order": "none"}, "notes_on_the_results": {"notes": ["Within 1.5 eV of the Fermi level the density of states, per eV and atom and averaged over about 0.1 eV, is highest (1.40) at −0.10 eV. It stays above half of that from −0.62 to +0.53 eV. Within 1.5 eV of the Fermi level it is lowest (0.43) at −1.30 eV."]}, "run_times": {"this_property": ["Our DFT code, r²SCAN single point with density of states (9 atoms, 225 k-points, 1,600-point k-mesh for the density of states): 30 s on 16 vCPUs (AMD EPYC)."]}}